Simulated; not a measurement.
{"formula": "V6PtGe", "space_group": "Pm-3", "property": "magnetic ordering temperature, exchange couplings and magnons", "method": {"name": "r²SCAN linear response, with a classical Monte Carlo", "program": "The DFT code and UppASD 6.0.2"}, "notes": ["The spins are turned slightly, with all the electrons free to relax, and the energy is mapped on E = −Σ J e·e over pairs of unit vectors, so a positive J favours parallel spins.", "The response is on a k-mesh of 864 points, with 92 empty bands and a smearing of 0.1 eV.", "The model leaves out anisotropy, which can hold a collinear order against a small gain.", "The Curie–Weiss temperature is much rougher than an ordering temperature, and can have the wrong sign where couplings compete.", "A coupling's neighbours are the number of such pairs that an atom of its first site has, on average.", "The values leave out spin–orbit coupling."], "caution": "Some of these results are doubtful; see the notes after them.", "structure": {"cell": {"a": 4.774}, "sites": [["V", "6f", 0.2498, 0, 0.5], ["Pt", "1a", 0, 0, 0], ["Ge", "1b", 0.5, 0.5, 0.5]], "relaxed_in": "r²SCAN", "starting_structure": "a calculated one, made by putting other elements into a structure from the Materials Project or the Crystallography Open Database and relaxing it with the learned potential PET-OMat"}, "values": {"neel_temperature_K": null, "mean_field_temperature_K": null, "curie_weiss_temperature_K": -35, "model_keeps_the_order": false, "magnon_bandwidth_meV": null, "mean_spins_with_what_they_induce_μB": {"V": 0.7}, "chief_couplings": [{"pair": "V–V", "distance_Å": 2.39, "neighbours": 1, "spins": "opposed", "J_meV": -18.1}, {"pair": "V–V", "distance_Å": 2.39, "neighbours": 1, "spins": "opposed", "J_meV": -9.9}, {"pair": "V–V", "distance_Å": 2.92, "neighbours": 2, "spins": "opposed", "J_meV": -1.7}, {"pair": "V–V", "distance_Å": 2.92, "neighbours": 4, "spins": "parallel", "J_meV": -1.0}, {"pair": "V–V", "distance_Å": 2.92, "neighbours": 2, "spins": "opposed", "J_meV": -0.4}, {"pair": "V–V", "distance_Å": 4.47, "neighbours": 16, "spins": "half opposed", "J_meV": {"from": -2.7, "to": 0.6}}, {"pair": "V–V", "distance_Å": 4.77, "neighbours": 2, "spins": "parallel", "J_meV": 3.1}, {"pair": "V–V", "distance_Å": 4.77, "neighbours": 4, "spins": "parallel", "J_meV": 0.5}, {"pair": "V–V", "distance_Å": 5.34, "neighbours": 8, "spins": "opposed", "J_meV": {"from": -2.2, "to": 3.4}}, {"pair": "V–V", "distance_Å": 5.6, "neighbours": 4, "spins": "parallel", "J_meV": 1.0}, {"pair": "V–V", "distance_Å": 5.6, "neighbours": 4, "spins": "opposed", "J_meV": 0.5}, {"pair": "V–V", "distance_Å": 7.16, "neighbours": 10, "spins": "opposed", "J_meV": {"from": -1.5, "to": 1.8}}]}, "ground_state": {"method": "r²SCAN", "program": "dft", "energy_above_hull_meV_per_atom": 17, "magnetic_order": "antiferromagnetic", "kind_of_order_is_decided_in_this_method": false}, "notes_on_the_results": {"notes": ["With all its spins parallel, the crystal lies 2.5 meV per spin above this order in r²SCAN, which is far less than in the model. So its spins don't follow the model, and none of these values can be relied on.", "In this calculation it is a metal.", "All of one atom's couplings add up to: V +37.8 meV. In such a sum each counts as positive where it favours this order. The model fades them out between 7 and 14 Å, and each sum is of the faded ones, though the chief couplings are given whole. Pairs that the crystal's symmetry relates have different couplings in this order, which no Heisenberg model on a rigid lattice would give. One cause may be that the order strains the cell, so that the pairs' lengths differ from those listed by up to 0.03 Å. The couplings are therefore averaged for all but the magnons, and then add up to: V +34.2 meV. In the model, parallel spins lie 22 meV per spin above this order, with the structure held.", "Cooled in UppASD, the model ends in a spiral or canted state, 1.3 meV per spin below this order. That gain is 6.9% of the cooled state's energy. In that state the V–V pairs at 5.34 Å that are opposed in this order have a mean cosine of 0.00, and the V–V pairs at 7.16 Å that are opposed in this order have a mean cosine of +0.60.", "In a classical Monte Carlo (UppASD) the cooled state orders at 53 K, against 142 K in mean field. Since that state isn't the collinear order that was calculated, neither of its temperatures is given as a value. Couplings from small turns may not hold so far from the calculated order, so they suggest only that turning some spins would lower it. Moments this small change their size as they turn, which the model leaves out, so the temperatures may be wrong by a factor of two or more.", "The remaining notes are on the crystal's structure and ground state.", "The magnetic order is undecided, since the lowest states are too close to rank with confidence. DFT often gives a metal weak moments that the real one lacks, so this one's may not be real.", "In its magnetic order, a distortion strains the crystal by up to 0.3% and shifts atoms by up to 0.01 Å, which is averaged out in the structure that is given."]}, "run_times": {"this_property": ["r²SCAN single point (8 atoms, 128 k-points, spin-polarised, light settings): 13 s on 4 vCPUs (AMD EPYC).", "r²SCAN single point with exchange couplings (8 atoms, 864 k-points, spin-polarised): 49 min on 16 vCPUs (AMD EPYC).", "UppASD, classical Heisenberg Monte Carlo temperature scan with the model's ground state and spin waves (6 spins and 1,950 couplings per cell, supercells of some thousands of spins): 85 s on 16 vCPUs (Intel Xeon).", "Together these used 14 vCPU-hours."]}}